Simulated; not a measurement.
{"formula": "SrAg2Al3", "space_group": "P6/mmm", "property": "surface energy and work function", "of": {"face": "(1 0 -1 1)", "termination": "half a plane of Al, with Ag at 0.55 Å beneath it as cut"}, "method": {"name": "r²SCAN on a slab", "program": "dft", "known_error": "In our r²SCAN tests, work functions were 0.2 eV too low on average and up to 0.7 (37 faces of 16 crystals), and five elements' mean surface energies within 21% of measurement; compounds' are untested."}, "notes": ["The surface stress is rough: in our test on one face of a metal, it went from 0.8 to 1.9 N/m with the mesh and the thickness.", "The cut leaves half of one plane on each side, and a face that ends in a whole plane can have very different values.", "The slab is bare and stoichiometric. A learned potential (PET-OMat) chose its cut and starting positions, from which r²SCAN relaxed it. A reconstruction may have been missed, and no other thickness was tried."], "values": {"surface_energy_J_per_m2": 1.17, "work_function_eV": 4.03, "tensile_surface_stress_averaged_over_directions_N_per_m": 0.6, "outer_atoms_move_out_from_slab_middle_A": {"Al": -0.16}}, "structure": {"cell": {"a": 5.63, "c": 4.41}, "sites": [["Sr", "1a", 0, 0, 0], ["Ag", "2c", "1/3", "2/3", 0], ["Al", "3g", 0.5, 0, 0.5]], "relaxed_in": "r²SCAN", "starting_structure": "a calculated one from the Alexandria database", "slab": {"atoms": 60, "thickness_A": 16.4, "surface_cell": {"a": 7.15, "b": 10.7, "gamma": 75.3}}}, "ground_state": {"method": "r²SCAN", "program": "dft", "energy_above_hull_meV_per_atom": 0, "magnetic_order": "none"}, "notes_on_the_results": {"notes": ["The cut breaks 16.2 Ag–Al (2.74 Å), 16.2 Sr–Al (3.58 Å), 5.4 Ag–Ag (3.25 Å), 5.4 Al–Al (2.81 Å) and 5.4 Sr–Ag (3.25 Å) bonds per nm², for the two new faces together.", "Another cut of this face gives 1.13 J/m², as the mean of its two sides.", "Another cut of this face gives 1.14 J/m², as the mean of its two sides."]}, "run_times": {"this_property": ["The learned potential PET-OMat, first guess at the structure, which DFT may not use (6 atoms): 9 s on 4 vCPUs (AMD EPYC).", "The learned potential PET-OMat, screening and relaxations of candidate slabs, 3 runs (at most 112 atoms): from 27 s (1 face) to 2.2 min (12 faces) on 16 vCPUs, summing to 3.2 min.", "r²SCAN relaxation in a fixed cell, 5 runs (cell with vacuum): from 16 s (18 atoms, 63 k-points, 4 steps) to 6.2 min (60 atoms, 24 k-points, 4 steps) on 16 vCPUs, summing to 13 min.", "r²SCAN single point, 6 runs: from 22 s (24 atoms, 100 k-points, cell with vacuum) to 5.5 min (60 atoms, 48 k-points, cell with vacuum) on 16 vCPUs, summing to 11 min.", "r²SCAN single point, 3 runs (6 atoms): from 14 s (1,500 k-points) to 72 s (1,820 k-points) on 4 vCPUs (Intel Xeon), summing to 2.0 min.", "Together these used 7.5 vCPU-hours.", "These runs were for 5 cuts of its faces together."]}}